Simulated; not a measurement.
{"formula": "Ca3Al2N4", "space_group": "C2/c", "property": "phonon spectrum", "method": {"name": "harmonic phonons by finite displacements in r²SCAN", "program": "The DFT code for the forces and phonopy 4.13 for the interpolation, with our own scripts for the force constants and sums", "known_error": "In our tests of r²SCAN on insulators without moments, the highest optical frequency at Γ, without any longitudinal shift, was typically 1.3% from the measured one (91 crystals) and the entropy at 298 K 1.2% (62), with nine in ten within about 6 and 4%, but one soft polar mode was 30% too low."}, "notes": ["The force constants are from frozen waves at 6 distinct wavevectors, on a superlattice that is at least 10 Å across.", "The LO–TO splitting is from Born charges and ε∞ found by perturbation theory with r²SCAN.", "The optical frequencies at Γ are without the shift of the longitudinal modes.", "The sums over the modes are given whether or not the crystal survives to each temperature, and leave out anharmonicity and thermal expansion.", "An instability between the calculated wavevectors could be missed, as could a weak one to a uniform strain.", "The Debye temperature is that of a Debye spectrum with the same mean frequency, and can lie far from the usual one, which rests on the sound waves.", "The dispersion's lines are in the reciprocal axes of the conventional cell, and run from Γ up to the wave that doubles the primitive cell. A point with * is interpolated, which is least sure for the lowest branches, and can make a real mode imaginary. At ζ = 0 the longitudinal modes have their shift for that direction.", "Wavevectors q are in the reciprocal axes of the conventional cell.", "The remaining notes are on the crystal's structure and ground state.", "The gap in r²SCAN is typically 20 to 30% too narrow, by our tests."], "structure": {"cell": {"a": 10.553, "b": 8.23, "c": 5.495, "beta": 92.14}, "sites": [["Ca", "4e", 0, 0.1014, 0.25], ["Ca", "8f", 0.1157, 0.362, 0.546], ["Al", "8f", 0.2047, 0.1187, 0.912], ["N", "8f", 0.1221, 0.319, 0.0194], ["N", "8f", 0.1632, 0.0734, 0.5817]], "relaxed_in": "r²SCAN", "starting_structure": "a measured one from the Crystallography Open Database"}, "values": {"has_imaginary_modes": false, "highest_frequency_cm-1": 792, "optical_frequencies_at_gamma_cm-1": [127, 135, 144, 145, 157, 163, 182, 184, 201, 218, 239, 244, 244, 255, 257, 261, 271, 274, 277, 286, 313, 323, 325, 336, 349, 354, 387, 388, 404, 421, 450, 453, 460, 480, 487, 495, 496, 512, 524, 559, 575, 579, 593, 614, 622, 638, 640, 688, 695, 737, 761], "highest_longitudinal_frequency_at_gamma_cm-1": 792, "frequencies_at_zone_boundary_cm-1": {"q = (1, 0, 1/2)": [91, 91, 139, 139, 150, 150, 185, 185, 191, 191, 201, 201, 231, 231, 241, 241, 251, 251, 271, 271, 287, 287, 308, 308, 333, 333, 355, 355, 365, 365, 407, 407, 424, 424, 443, 443, 474, 474, 493, 493, 537, 537, 566, 566, 592, 592, 640, 640, 649, 649, 736, 736, 752, 752], "q = (1/2, 1/2, 0)": [94, 103, 114, 115, 116, 149, 151, 174, 179, 181, 196, 206, 213, 216, 236, 237, 246, 248, 255, 264, 284, 289, 306, 314, 315, 345, 349, 354, 374, 377, 406, 411, 423, 432, 438, 454, 482, 488, 503, 513, 543, 543, 544, 564, 586, 587, 629, 636, 674, 675, 687, 702, 756, 779], "q = (1/2, 1/2, 1/2)": [95, 105, 130, 131, 138, 153, 173, 176, 185, 188, 196, 203, 218, 231, 240, 240, 249, 255, 266, 266, 293, 304, 305, 311, 332, 338, 339, 353, 363, 375, 400, 413, 427, 439, 442, 453, 455, 460, 501, 508, 525, 534, 575, 579, 596, 597, 617, 635, 637, 645, 724, 744, 758, 764], "q = (1, 0, 0)": [99, 118, 121, 123, 130, 152, 163, 180, 184, 188, 193, 197, 214, 228, 232, 233, 240, 243, 265, 276, 284, 293, 305, 306, 310, 330, 349, 354, 354, 389, 400, 411, 420, 454, 457, 474, 481, 488, 488, 499, 505, 515, 564, 575, 595, 609, 617, 630, 657, 684, 700, 719, 730, 774], "q = (0, 0, 1/2)": [103, 103, 135, 135, 148, 148, 161, 161, 166, 166, 203, 203, 219, 219, 237, 237, 252, 252, 264, 264, 302, 302, 309, 309, 319, 319, 348, 348, 365, 365, 414, 414, 428, 428, 443, 443, 474, 474, 517, 517, 539, 539, 559, 559, 600, 600, 622, 622, 624, 624, 723, 723, 775, 775]}, "dispersion_cm-1": {"(ζ, 0, 0)": {"ζ = 0": [0, 0, 0, 127, 137, 144, 145, 157, 167, 182, 184, 211, 218, 239, 244, 245, 255, 257, 261, 271, 274, 277, 286, 318, 323, 336, 349, 354, 387, 388, 404, 404, 421, 450, 454, 460, 480, 487, 495, 496, 512, 524, 559, 579, 593, 597, 622, 638, 640, 687, 695, 737, 737, 761], "ζ = 1/2*": [74, 77, 114, 120, 130, 137, 151, 171, 173, 183, 192, 201, 215, 221, 236, 237, 252, 257, 263, 271, 284, 293, 298, 307, 319, 332, 344, 357, 380, 387, 393, 412, 419, 452, 453, 467, 480, 486, 492, 494, 513, 524, 566, 580, 582, 608, 616, 636, 646, 685, 698, 729, 733, 768], "ζ = 1": [99, 118, 121, 123, 130, 152, 163, 180, 184, 188, 193, 197, 214, 228, 232, 233, 240, 243, 265, 276, 284, 293, 305, 306, 310, 330, 349, 354, 354, 389, 400, 411, 420, 454, 457, 474, 481, 488, 488, 499, 505, 515, 564, 575, 595, 609, 617, 630, 657, 684, 700, 719, 730, 774]}, "(0, ζ, 0)": {"ζ = 0": [0, 0, 0, 127, 135, 144, 145, 157, 163, 182, 186, 201, 218, 239, 244, 245, 255, 261, 271, 274, 277, 283, 306, 313, 323, 325, 336, 354, 365, 387, 393, 404, 421, 450, 453, 460, 480, 487, 495, 496, 524, 542, 575, 579, 593, 614, 622, 638, 638, 662, 688, 695, 761, 792], "ζ = 1/2*": [76, 104, 111, 119, 143, 147, 152, 160, 161, 191, 195, 204, 216, 217, 227, 239, 250, 255, 257, 271, 287, 295, 298, 306, 331, 333, 349, 352, 371, 380, 403, 412, 427, 429, 438, 456, 481, 486, 501, 510, 536, 543, 556, 568, 583, 600, 623, 648, 655, 681, 686, 701, 750, 787], "ζ = 1": [99, 118, 121, 123, 130, 152, 163, 180, 184, 188, 193, 197, 214, 228, 232, 233, 240, 243, 265, 276, 284, 293, 305, 306, 310, 330, 349, 354, 354, 389, 400, 411, 420, 454, 457, 474, 481, 488, 488, 499, 505, 515, 564, 575, 595, 609, 617, 630, 657, 684, 700, 719, 730, 774]}, "(0, 0, ζ)": {"ζ = 0": [0, 0, 0, 127, 144, 145, 151, 157, 178, 182, 184, 212, 218, 239, 244, 255, 257, 261, 271, 274, 277, 286, 296, 316, 323, 328, 336, 349, 354, 387, 388, 404, 421, 450, 460, 462, 480, 487, 496, 512, 524, 543, 559, 579, 580, 593, 614, 622, 638, 640, 695, 737, 761, 787], "ζ = 1/4*": [74, 79, 98, 129, 138, 145, 152, 159, 173, 181, 184, 205, 216, 236, 244, 246, 255, 259, 266, 276, 285, 288, 306, 312, 319, 327, 337, 353, 364, 371, 390, 415, 436, 436, 448, 467, 471, 480, 491, 522, 523, 551, 560, 563, 595, 602, 608, 623, 631, 634, 706, 734, 765, 784], "ζ = 1/2": [103, 103, 135, 135, 148, 148, 161, 161, 166, 166, 203, 203, 219, 219, 237, 237, 252, 252, 264, 264, 302, 302, 309, 309, 319, 319, 348, 348, 365, 365, 414, 414, 428, 428, 443, 443, 474, 474, 517, 517, 539, 539, 559, 559, 600, 600, 622, 622, 624, 624, 723, 723, 775, 775]}}, "density_of_states": {"bin_width_cm-1": 40, "percent_of_modes": [0, 1, 4, 8, 8, 9, 9, 8, 7, 5, 6, 7, 5, 4, 6, 5, 3, 2, 3, 2]}, "mean_frequency_cm-1": 380, "mean_frequency_by_element_cm-1": {"Ca": 216, "Al": 430, "N": 477}, "debye_temperature_of_the_mean_frequency_K": 728, "widest_gap_cm-1": 0, "zero_point_energy_meV_per_atom": 70.6, "vibrational_free_energy_meV_per_atom": {"50 K": 71, "100 K": 70, "200 K": 63, "298 K": 48, "600 K": -30, "1000 K": -189}, "vibrational_entropy_J_per_K_mol_atoms": {"50 K": 0.6, "100 K": 3.3, "200 K": 10.4, "298 K": 17.1, "600 K": 31.8, "1000 K": 43.9}, "isochoric_heat_capacity_J_per_K_mol_atoms": {"50 K": 1.8, "100 K": 6.6, "200 K": 14.4, "298 K": 18.6, "600 K": 23.0, "1000 K": 24.2}, "isochoric_specific_heat_at_298_K_J_per_g_K": 0.728, "mean_on_site_force_constant_N_per_m": {"Ca": 129, "Al": 339, "N": 211}, "rms_displacement_along_one_axis_at_298_K_Å": {"Ca": 0.083, "Al": 0.063, "N": 0.074}, "rms_displacement_along_one_axis_at_0_K_Å": {"Ca": 0.048, "Al": 0.043, "N": 0.055}, "rms_displacement_by_axis_at_298_K_Å": {"Ca": {"a": 0.077, "b": 0.077, "c": 0.093}, "Al": {"a": 0.064, "b": 0.061, "c": 0.063}, "N": {"a": 0.072, "b": 0.07, "c": 0.078}}}, "ground_state": {"method": "r²SCAN", "program": "dft", "energy_above_hull_meV_per_atom": 0, "magnetic_order": "none"}, "notes_on_the_results": {"notes": ["The zone's boundary is listed only where a wave doubles the cell. The softest mode there has 85% of its kinetic energy on Ca. Ca moves furthest.", "The spectrum has no gap wider than 6 cm⁻¹."]}, "run_times": {"this_property": ["r²SCAN single point, 29 runs (18 atoms, 64 k-points): 17 to 26 s each on 4 vCPUs (AMD EPYC), summing to 11 min.", "r²SCAN single point, 96 runs (36 atoms, 32 k-points): 12 to 26 s each on 16 vCPUs (AMD EPYC), summing to 26 min.", "r²SCAN DFPT permittivity and Born charges with their ground state (18 atoms, 72 k-points, further k-points of its own for the field's response): 42 s on 4 vCPUs (Intel Xeon 6975P-C).", "phonopy, phonon spectrum and thermal properties from given force constants (18 atoms): 6 s on 4 vCPUs (AMD EPYC).", "phonopy, phonon density of states from given force constants (18 atoms): 3 s on 4 vCPUs (AMD EPYC).", "phonopy, phonon dispersion from given force constants (18 atoms): 2 s on 4 vCPUs (AMD EPYC).", "Together these used 7.6 vCPU-hours."]}}